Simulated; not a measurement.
{"formula": "K2Pa2Te5", "space_group": "Cmce", "property": "refractive index and optical absorption", "method": {"name": "r²SCAN+rVV10 by independent particles, moved to HSE06's gap, without excitons, local fields, phonons or spin–orbit coupling", "program": "dft"}, "notes": ["The remaining notes are on the crystal's structure and ground state.", "Few compounds of Pa have been made, so a missing competing phase is likelier than usual.", "A partly filled 5f shell has several states in r²SCAN, and a calculation can end in one that is up to 0.1 eV per atom above the lowest, with another gap and another ranking of the magnetic orders.", "With spin–orbit coupling a gap in r²SCAN+rVV10 is usually too narrow, so it needn't be nearer the real one than the gap without.", "r²SCAN+rVV10 can choose the wrong magnetic order, or give one to a crystal that really has none."], "caution": "Some of these results are doubtful; see the notes after them.", "values": {"refractive_index_at_589_nm": null, "onset_of_direct_absorption_at_1_per_μm_eV": null}, "structure": {"cell": {"a": 16.935, "b": 8.509, "c": 8.473}, "sites": [["K", "8d", 0.204, 0, 0], ["Pa", "8f", 0, 0.1457, 0.3423], ["Te", "4a", 0, 0, 0], ["Te", "16g", 0.1184, 0.1499, 0.6471]], "relaxed_in": "r²SCAN+rVV10", "starting_structure": "a calculated one from the Alexandria database"}, "ground_state": {"method": "r²SCAN+rVV10", "program": "dft", "energy_above_hull_meV_per_atom": 2, "magnetic_order": "ferromagnetic", "kind_of_order_is_decided_in_this_method": false}, "notes_on_the_results": {"notes": ["The unshifted direct gap is under 0.15 eV. The dipoles grow as one over that gap, and a shift doesn't shrink them, so the absorption near the edge can be far too high. So none of the figures in these notes is given as a value.", "Optical spectrum by independent particles, in the DFT code with r²SCAN+rVV10, without excitons, local fields, phonons or spin–orbit coupling. Every transition is moved up by 0.39 eV, which makes the least direct gap 0.51 eV, as in HSE06. That is also its band gap.", "The transition across r²SCAN+rVV10's least direct gap, at Γ, is weak: its Kane energy 2|p|²/m is 0.05 eV, as a mean over polarisations (0.00 along a, 0.00 along b and 0.16 along c). The first one at that point whose mean Kane energy is 1 eV or more lies 2.33 eV higher.", "Averaged over polarisations, absorption reaches 1 per μm (10⁴ cm⁻¹) at 0.52 eV, which is 0.01 eV above the band gap of 0.51 eV, and 10 per μm at 1.59 eV. At 589 nm (2.10 eV) it is 22 per μm.", "Some polarisation reaches 1 per μm at 0.51 eV, and at 1.48 eV all of them do, a spread of 0.96 eV. By axis, it is first reached at 1.48 eV along a, 0.60 eV along b and 0.51 eV along c.", "Up to 8 eV, the mean ε₂, smoothed by 0.1 eV, has peaks of 4.8 at 0.7 eV, 7.4 at 2.2 eV and 11 at 5.9 eV.", "With the ions held, the mean permittivity is 11.35 in the static limit, for a long-wave index of 3.37 and a birefringence of 1.129. At 589 nm the mean refractive index is 3.26 (2.91 along a, 3.65 along b and 3.28 along c), with a birefringence of 0.736. That photon's energy lies above the direct gap, so the index there is the real part of a complex one, and can change fast with the wavelength. The mean index doesn't rise from 656 nm to 486, where it is 3.32 and 2.63, so it has no Abbe number.", "Sunlight (AM1.5G) offers 66.4 mA/cm² above the band gap of 0.51 eV, of which a film 500 nm thick on a mirror, with no reflection at its front, absorbs 65.0. With only the radiative loss of a perfect absorber with that gap, the film's efficiency would be 15.2%.", "The shift exceeds the gap that it corrects, so the strength of the absorption near the edge is uncertain. In a magnet one shift for all transitions is crude, and those within an ion's own shell, which colour many such crystals, are missing. With Pa, spin–orbit coupling could lower the edge by anything from almost nothing to about 1.2 eV, and no value from this spectrum is corrected for that. If p, d or f levels of Pa and Te form a band edge, spin–orbit coupling mixes them, which can brighten a weak or forbidden transition, though not one that parity forbids, and can shrink the spread between polarisations. r²SCAN+rVV10 misplaces the f levels of Pa, so the transitions from or to them are unreliable.", "The remaining notes are on the crystal's structure and ground state.", "The ground state's moments on protactinium are the spins alone, without the orbital moments that spin–orbit coupling brings. The real moments on protactinium, and their order, may be quite different, or they may vanish.", "The magnetic order is undecided, since the lowest states are too close to rank with confidence.", "In r²SCAN+rVV10, a gap as narrow as this crystal's is often half the real one, or less."], "on_the_method": {"known_error": "Our tests don't cover a spectrum that fails its checks."}}, "run_times": {"this_property": ["HSE06 single point with band energies, 3 runs (18 atoms, 3×3×3 k-mesh, bands at 5 k-points, spin-polarised): 8.8 to 16 min each on 32 vCPUs (Intel Xeon), summing to 37 min.", "PBEsol+U single point, 2 runs (18 atoms, 6 k-points, spin-polarised): 34 to 76 s each on 4 vCPUs (Intel Xeon).", "PBEsol+U search for the lowest filling of the orbitals (18 atoms, 6 k-points, spin-polarised, light settings): 63 s on 4 vCPUs (Intel Xeon).", "r²SCAN+rVV10 single point with independent-particle optics, 2 runs (18 atoms, 72 k-points, spin-polarised): 3.7 min (1 k-point for the optics, 73 empty bands) and 32 min (153 empty bands, k·p interpolation between the k-points) on 16 vCPUs (Intel Xeon).", "Together these used 29 vCPU-hours."]}}